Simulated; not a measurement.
{"formula": "LuAgPb", "space_group": "P-62m", "property": "surface energy and work function", "of": {"face": "(1 0 -1 0)", "terminations": ["half a plane of Ag, with Pb at 0.56 Å beneath it as cut", "half a plane of Ag, with LuAgPb at 1.58 Å beneath it as cut"]}, "method": {"name": "r²SCAN on a slab", "program": "dft", "known_error": "In our r²SCAN tests, work functions were 0.2 eV too low on average and up to 0.7 (37 faces of 16 crystals), and five elements' mean surface energies within 21% of measurement; compounds' are untested."}, "notes": ["The surface stress is rough: in our test on one face of a metal, it went from 0.8 to 1.9 N/m with the mesh and the thickness.", "The cut leaves half of one plane on each side, and a face that ends in a whole plane can have very different values.", "The cut breaks 15.1 Lu–Ag (3.28 to 3.56 Å), 9.1 Ag–Pb (2.84 to 2.89 Å), 9.1 Lu–Pb (3.14 to 3.18 Å), 6.0 Lu–Lu (3.81 Å) and 3.0 Ag–Ag (3.16 Å) bonds per nm², for the two new faces together.", "The slab's two sides differ, so its energy and stress are their means, and any pair of numbers is in the order of the terminations.", "The slab is bare and stoichiometric. A learned potential (PET-OMat) chose its cut and starting positions, from which r²SCAN relaxed it, with its middle held. A reconstruction may have been missed, and no other thickness was tried.", "The values leave out spin–orbit coupling.", "The remaining notes are on the crystal's structure and ground state.", "A real form can lie above another if it is made at high pressure or temperature. DFT can also misrank two forms, as r²SCAN puts rutile above anatase, and hcp Co above bcc."], "caution": "The crystal's structure or ground state is in some doubt; see the notes after the results.", "values": {"mean_surface_energy_J_per_m2": 1.05, "work_function_eV": [4.18, 4.04], "mean_tensile_surface_stress_averaged_over_directions_N_per_m": 1.0, "outer_atoms_move_out_from_slab_middle_A": [{"Ag": -0.17}, {"Ag": -0.29}]}, "structure": {"cell": {"a": 7.399, "c": 4.48}, "sites": [["Lu", "3f", 0.43, 0, 0], ["Ag", "3g", 0.7536, 0, 0.5], ["Pb", "1a", 0, 0, 0], ["Pb", "2d", "1/3", "2/3", 0.5]], "relaxed_in": "r²SCAN", "starting_structure": "a calculated one from the Materials Project", "slab": {"atoms": 36, "thickness_A": 12.8, "surface_cell": {"a": 7.4, "b": 8.96, "gamma": 90.0}}}, "ground_state": {"method": "r²SCAN", "program": "dft", "energy_above_hull_meV_per_atom": 20, "magnetic_order": "none"}, "notes_on_the_results": {"notes": ["Another cut of this face gives 1.05 J/m², as the mean of its two sides.", "Another cut of this face gives 1.03 J/m².", "The remaining notes are on the crystal's structure and ground state.", "The crystal lies 20 meV per atom above another structure of this formula, one built by analogy with a form of HoAgPb, in space group P6_3mc."]}, "run_times": {"this_property": ["The learned potential PET-OMat, first guess at the structure, which DFT may not use (9 atoms): 7 s on 4 vCPUs (AMD EPYC).", "The learned potential PET-OMat, screening and relaxations of candidate slabs, 4 runs (at most 112 atoms): from 21 s (1 face) to 7.2 min (11 faces) on 16 vCPUs, summing to 12 min.", "r²SCAN relaxation in a fixed cell, 6 runs (cell with vacuum): from 49 s (18 atoms, 45 k-points, 5 steps) to 19 min (72 atoms, 15 k-points, 8 steps) on 16 vCPUs (Intel Xeon), summing to 29 min.", "r²SCAN single point, 8 runs: from 43 s (27 atoms, 64 k-points, cell with vacuum) to 14 min (72 atoms, 28 k-points, cell with vacuum) on 16 vCPUs (Intel Xeon), summing to 30 min.", "r²SCAN single point, 3 runs (9 atoms): from 53 s (960 k-points) to 4.2 min (1,127 k-points) on 4 vCPUs (Intel Xeon), summing to 9.1 min.", "Together these used 19 vCPU-hours.", "These runs were for 6 cuts of its faces together."]}}